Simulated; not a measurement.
{"material": "amorphous Ge₄₀Ga₂₆Se₃₄", "nominal_atomic_percent": {"Ga": 26.0, "Ge": 40.0, "Se": 34.0}, "how_its_cells_were_made": "A learned potential (a NEP) cooled 6 melts of about 100 atoms (starting temperature 1200 K) at 0.7 K/ps, under 0.3 GPa, and another, PET-MAD, annealed them. VASP, in r²SCAN+rVV10 without spin, then relaxed each glass's atoms and volume at 0 K. The melts were cooled under a load, which was chosen to bring six trial glasses near their measured densities. So fast a quench leaves more disorder than a real glass has, and the composition may really crystallise or unmix.", "cells": 6, "density": {"method": "The volume that VASP's r²SCAN+rVV10 gave after the learned potential's quench.", "known_error": "It was about 4% under the measured density in 32 chalcogenide glasses and films.", "g_per_cm3": 4.99}, "thermal_conductivity": {"method": "Calculated by the harmonic theory of Allen and Feldman, in r²SCAN+rVV10 without spin, by our plane-wave PAW DFT code. That relaxed each cell's atoms again at its volume, to 0.003 eV/Å, and found its force constants by perturbation theory, at 420 eV and Γ. They were interpolated to 4×4×4 wavevectors, with the long-ranged forces of the Born charges. Those forces are left out in cells 1, 3, 5 and 6, and the levels there are smeared by 0.05 eV. A mode's diffusivity sums its couplings to the others by the heat flux, and we gave that sum's delta function a Gaussian's standard deviation of 0.51 to 0.53 meV, which is four spacings of the lower half of the modes. The modes have Bose–Einstein statistics, and the structure is frozen at every temperature. Anharmonicity, the long free paths of sound waves, any electrons' heat and a film's interfaces are left out.", "known_error": "It usually reads low, and it failed its check on changes. For about 35 chalcogenide glasses and films at room temperature, it gave a median of about 0.75 of the measured value, and 0.6 to 1.15 for eight in ten. Most bulk selenides read about 0.7, as did Ge₂Sb₂Te₅, the best-measured film, while one laboratory's films and two Te-rich glasses mostly read high. It followed the changes among bulk Ge–Ga–Se glasses, but among like tellurides it did worse than assuming none. Other temperatures are unchecked, and many such glasses soften or crystallise below 600 K.", "numerical_tests": "In tests on about ten chalcogenide cells, another k-point moved the value at 300 K by up to 4%, and the recommended 500 eV by about 1% at most. Leaving out the Born charges' forces lowered it by 2 to 6%. VASP's force constants, with our own sum, gave 7% more in one cell. Twice the atoms moved GeSe₂'s by −1 ± 3%.", "at_300_k_w_per_m_k": 0.287, "its_standard_error_over_the_cells": 0.003, "by_cell_at_300_k_w_per_m_k": {"1": 0.279, "2": 0.29, "3": 0.281, "4": 0.294, "5": 0.282, "6": 0.295}, "thermal_diffusivity_at_300_k_mm2_per_s": 0.181, "by_temperature_w_per_m_k": {"100 K": 0.241, "150 K": 0.267, "200 K": 0.278, "250 K": 0.284, "300 K": 0.287, "400 K": 0.29, "500 K": 0.292, "600 K": 0.293}, "notes_on_the_results": {"cautions": ["Cell 3: Its response to a field was very uneven, or off by over 10% by the program's estimate, so it was run again without the field."]}}, "minimum_thermal_conductivity": {"method": "Cahill and Pohl's formula, for comparison, with the speeds of sound from Voigt's averages of VASP's r²SCAN+rVV10 elastic constants. For those a learned potential proposed how the ions follow a strain.", "known_error": "It reads high. For about 35 chalcogenides, the value at 300 K was a median 1.3 times the measured one, and 1.1 to 2.1 for eight in ten. Such cells' Young's moduli average about 14% under the measured ones, so the speeds are probably a little low.", "longitudinal_and_transverse_speeds_km_per_s": [3.76, 2.16], "at_300_k_w_per_m_k": 0.51, "at_high_temperature_w_per_m_k": 0.53}, "thermodynamics": {"method": "Our harmonic sums over the same r²SCAN+rVV10 modes of our DFT code, at constant volume.", "known_error": "They weren't checked against measurements. They leave out anharmonicity, expansion, the glass transition and the configurational entropy.", "heat_capacity_j_per_g_k": {"100 K": 0.221, "150 K": 0.272, "200 K": 0.297, "250 K": 0.31, "300 K": 0.318, "400 K": 0.326, "500 K": 0.33, "600 K": 0.332}, "vibrational_entropy_at_300_k_j_per_k_and_mole_of_atoms": 36.8, "zero_point_energy_mev_per_atom": 29.3}, "vibrations": {"method": "Our sums over the same harmonic r²SCAN+rVV10 modes and Allen–Feldman diffusivities of our DFT code, with the cells pooled. A participation ratio is 1 where all atoms share a mode's energy equally.", "known_error": "They weren't checked against measurements. In four cells of various glasses, VASP's wavenumbers agreed within about 5 cm⁻¹ (root mean square). So small a cell describes the lowest band poorly, and overstates a localised mode's participation ratio.", "columns": ["per cent of the modes", "their mean diffusivity in mm²/s", "per cent of the conductivity at 300 K", "their mean participation ratio at Γ", "per cent of the infrared intensity at Γ, by the Born charges of cells 2 and 4"], "by_wavenumber_per_cm": {"0 to 20": [0.3, 2.023, 3.2, 0.06, 0.0], "20 to 40": [3.1, 0.624, 11.4, 0.33, 0.5], "40 to 60": [8.0, 0.346, 16.2, 0.49, 1.5], "60 to 80": [11.6, 0.29, 19.4, 0.54, 2.7], "80 to 100": [11.9, 0.225, 15.5, 0.56, 3.8], "100 to 120": [6.9, 0.158, 6.3, 0.42, 4.1], "120 to 140": [4.0, 0.177, 4.0, 0.35, 4.0], "140 to 160": [4.8, 0.17, 4.6, 0.39, 5.5], "160 to 180": [6.4, 0.129, 4.5, 0.34, 9.9], "180 to 200": [6.9, 0.11, 4.1, 0.36, 13.8], "200 to 220": [7.7, 0.092, 3.8, 0.35, 13.6], "220 to 240": [7.8, 0.07, 2.9, 0.3, 13.6], "240 to 260": [7.9, 0.055, 2.3, 0.28, 11.6], "260 to 280": [6.8, 0.037, 1.3, 0.2, 9.9], "280 to 300": [5.0, 0.018, 0.5, 0.1, 5.3], "300 to 320": [0.8, 0.007, 0.0, 0.05, 0.3], "320 to 340": [0.2, 0.0, 0.0, 0.03, 0.1]}}, "run_times": ["r²SCAN+rVV10 relaxation, perturbation theory and Allen–Feldman sums in our DFT code, 4 runs (100 atoms): 2,582 to 3,004 s each on 16 vCPUs (AMD EPYC).", "r²SCAN+rVV10 relaxation, perturbation theory with a field and Allen–Feldman sums in our DFT code, 3 runs (100 atoms): 2,502 to 3,023 s each on 16 vCPUs (AMD EPYC)."]}